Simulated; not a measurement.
{"material": "amorphous SiO₂/largely crystalline HfO₂ with an oxide layer of 75% W and 25% Y", "family": "dipole layers between amorphous silica and largely crystalline hafnia", "design": {"dopant": "Y", "codopant": "W", "share": 75}, "added_cations_1e14_per_cm2": {"W": 5.44, "Y": 1.81}, "method": "Learned potentials made this structure. NEP89 quenched the two films, and PET-MAD relaxed them, and then, with every mass set to 25 u, melted the middle of the stack at 5000 K, held it at 3200 K for 4.5 ps, cooled it to 1400 K in 9 ps and then to 100 K, and relaxed it. r²SCAN at 500 eV (PAW, Γ point, dipole correction) then relaxed it for up to 12 steps, towards 0.12 eV/Å. Atoms tagged 0 stayed where the potentials put them, and those tagged 2 moved as one body. The undoped stacks' and crystalline oxides' values were calculated beforehand in the DFT code, with the same PAW files. A threshold shift is the vacuum step of a blank, which is the same stack with a layer of HfO₂, less this stack's.", "check_against_measurements": "This method missed its check: for six elements, differences between mean shifts were 0.32 V off, where 0.25 was allowed and predicting no change gives 0.44. That supports a large change's direction, and not its size. The other quantities are unchecked. No measured shift was compared for W. Measured with Y alone, in other stacks: −0.14 V for 0.1 nm of its oxide, and −0.22 V for 0.7 nm (Zheng et al., IEEE Transactions on Electron Devices, 2022).", "limits": "There is no silicon channel, gate metal or fixed charge, and the layer was put at the interface by hand. The potentials have no explicit long-range electrostatics. PET-MAD's energies favour large dipoles more than r²SCAN's do, so it probably exaggerates differences between layers. The slab's free faces can set its gap. The melt's height is fixed by an assumed volume for each oxide, which the added thickness mostly repeats.", "note": "This is one small glass. Its step scatters from glass to glass by 0.6 to 1.2 V, depending on the layer, so only the mean of many is a prediction. A state's shares are as the DFT code divides it among the atoms, and another division would give other shares.", "zero_of_the_shifts": "The blank only adds HfO₂ to HfO₂, which should shift nothing, yet its vacuum step lies 0.26 ± 0.05 V from that of the stack with no layer, for an unknown cause. So the zero of these shifts is unsure by about that much, and those from the blank were mostly more negative than the measured ones. This layer's mean shift is negative from the blank and positive from the stack with no layer, so the calculation doesn't show which way it moves a threshold.", "threshold_shift_of_all_cells_V": {"mean": -0.235, "standard_error": 0.076, "cells": 127, "mean_from_the_stack_with_no_layer": 0.027}, "r2SCAN": {"vacuum_step_hafnia_less_silica_eV": -1.85, "slab_gap_eV": 3.032, "highest_filled_state_shares": {"Si": 0.04, "O": 0.94, "Hf": 0.0, "W": 0.0, "Y": 0.02}, "lowest_empty_state_shares": {"Si": 0.01, "O": 0.38, "Hf": 0.05, "W": 0.56, "Y": 0.0}, "threshold_shift_V": -0.292, "largest_force_left_eV_per_angstrom": 0.065, "dopants": {"W": {"effective_coordination_number": 4.63, "oxygen_bond_angstrom": 1.844, "share_of_its_oxygens_on_Si": 0.07, "share_of_its_oxygens_on_Hf": 0.68}, "Y": {"effective_coordination_number": 5.26, "oxygen_bond_angstrom": 2.28, "share_of_its_oxygens_on_Si": 0.22, "share_of_its_oxygens_on_Hf": 0.22}}, "Si_O_Si_bridges": 45, "oxygens_on_one_Si": 6, "O_O_bonds": 0}, "structure_from_the_learned_potentials": {"cell_angstrom": [10.5, 10.5, 31.0], "elements": "Si Si O O O Si O Si Si O O Si O O Si O O O O O O Si O O Si Si Si Si O O O Si O O O O Si O Si O O O O O Si O O O Si O O Si O Si O O Si O O O Si O Si O O O O O Si O Si O Hf O Hf O O O O O O O O O Hf Hf Hf Hf O O O O O O O Hf Hf Hf O O O O O Hf Hf O O O O Hf O Hf O O O Hf O Hf Hf O Hf O O Hf O O O O Hf Hf Hf O Hf O O O O O Hf O Hf O O O O O O O O W O W W O Y O W Y O O O O O O W O O O O O W O O", "tags": "11010011101110000100101101000010011000100000001101111100010111110011101111111111112121212122211211222122222122221212212212121221212111212111122211111111111111111111111111111", "positions_angstrom": [[6.691, 5.306, 13.726], [5.684, 7.5, 9.796], [6.332, 1.3, 5.498], [2.337, 6.884, 12.988], [5.314, 8.679, 8.706], [4.929, 1.329, 6.352], [4.613, 1.906, 12.085], [8.434, 3.237, 10.729], [1.233, 9.738, 11.703], [9.841, 3.925, 7.226], [6.035, 4.126, 12.829], [9.249, 9.396, 13.506], [9.671, 2.225, 11.091], [1.359, 10.039, 5.745], [8.41, 9.022, 7.693], [3.289, 8.158, 5.925], [5.456, 6.79, 6.722], [8.78, 4.494, 11.654], [3.045, 9.826, 7.938], [9.927, 9.384, 7.264], [4.491, 6.556, 10.321], [8.284, 3.799, 7.687], [2.24, 2.112, 10.944], [0.341, 9.642, 13.102], [10.483, 0.13, 6.39], [8.963, 6.047, 11.932], [7.74, 1.018, 6.273], [6.879, 6.454, 7.416], [4.402, 2.863, 6.432], [0.426, 1.409, 7.26], [0.597, 0.24, 10.575], [3.821, 6.833, 6.704], [3.861, 0.31, 5.662], [6.685, 1.763, 13.689], [7.991, 1.943, 16.052], [8.003, 7.577, 7.088], [0.567, 2.962, 7.652], [3.082, 6.84, 8.183], [0.666, 1.884, 10.497], [7.867, 2.301, 7.259], [8.279, 9.181, 9.285], [9.19, 0.723, 5.519], [6.716, 6.516, 9.036], [3.444, 5.372, 6.078], [4.472, 10.071, 8.711], [1.948, 3.514, 7.077], [6.087, 0.25, 15.732], [4.152, 0.202, 10.161], [2.856, 9.693, 6.308], [7.713, 6.325, 12.955], [7.082, 2.447, 11.166], [3.352, 5.817, 9.41], [6.458, 8.255, 10.987], [7.306, 1.002, 14.952], [8.104, 3.951, 9.279], [0.556, 2.949, 9.27], [3.469, 4.04, 7.028], [1.293, 8.264, 11.027], [7.447, 10.14, 7.055], [8.469, 10.488, 14.427], [6.065, 2.55, 12.43], [10.164, 3.48, 15.359], [1.505, 6.746, 11.663], [10.161, 6.69, 16.74], [3.98, 4.497, 8.533], [5.157, 0.792, 7.886], [2.062, 5.768, 10.427], [8.529, 9.34, 12.046], [3.436, 1.06, 11.352], [7.414, 4.981, 6.991], [8.054, 8.509, 10.748], [8.807, 7.078, 10.7], [4.171, 3.938, 21.091], [2.365, 2.561, 16.17], [7.512, 1.597, 21.359], [1.131, 9.091, 19.376], [10.138, 0.18, 21.149], [6.905, 9.458, 17.87], [6.624, 3.988, 17.482], [8.038, 2.367, 19.647], [1.79, 4.301, 18.05], [9.33, 2.628, 21.825], [2.421, 9.588, 25.493], [10.146, 8.044, 21.666], [2.419, 2.904, 23.967], [2.902, 2.449, 18.221], [5.918, 8.153, 23.973], [0.702, 5.929, 21.458], [4.169, 6.75, 23.487], [5.932, 7.928, 21.93], [9.42, 9.584, 25.498], [7.669, 9.272, 23.68], [2.418, 1.528, 25.44], [6.407, 8.194, 15.402], [4.18, 9.134, 20.475], [4.171, 0.239, 25.065], [8.416, 3.789, 16.421], [9.084, 4.023, 19.966], [2.42, 6.778, 25.443], [0.669, 9.271, 23.677], [0.672, 6.75, 23.486], [1.821, 3.471, 13.51], [0.669, 4.021, 23.675], [5.919, 2.905, 23.968], [7.67, 0.237, 25.066], [2.417, 4.336, 25.494], [7.668, 6.752, 23.487], [4.512, 4.437, 19.128], [4.168, 1.5, 23.484], [7.67, 5.488, 25.066], [0.672, 1.5, 23.482], [9.42, 2.904, 23.967], [5.343, 7.025, 19.523], [5.921, 4.333, 25.497], [6.363, 10.463, 21.35], [4.169, 5.488, 25.068], [7.671, 1.5, 23.483], [2.324, 9.063, 17.631], [0.67, 5.487, 25.065], [9.42, 6.775, 25.44], [0.849, 2.031, 21.187], [4.17, 4.022, 23.679], [7.875, 7.902, 20.2], [9.42, 8.154, 23.971], [5.469, 0.356, 19.18], [4.173, 9.274, 23.676], [9.42, 1.524, 25.436], [2.78, 5.53, 21.194], [2.421, 8.154, 23.97], [4.296, 0.52, 21.2], [0.67, 0.239, 25.063], [2.22, 7.009, 17.821], [7.304, 6.419, 21.354], [2.521, 2.913, 21.942], [5.919, 9.582, 25.502], [5.861, 2.672, 21.796], [9.42, 4.334, 25.495], [3.901, 2.097, 20.038], [6.261, 8.942, 19.778], [0.533, 4.043, 20.664], [4.139, 7.132, 21.274], [5.921, 1.522, 25.435], [7.67, 4.022, 23.677], [5.917, 6.773, 25.442], [2.214, 7.98, 21.823], [7.256, 5.067, 19.776], [5.432, 5.433, 21.61], [9.57, 4.398, 18.034], [9.34, 8.126, 14.5], [4.896, 7.283, 15.598], [0.337, 6.379, 19.505], [0.852, 5.84, 17.864], [5.989, 5.411, 18.335], [7.533, 4.792, 14.996], [8.276, 8.155, 16.572], [9.143, 5.492, 21.51], [5.173, 0.207, 17.389], [1.1, 7.506, 14.688], [7.198, 6.551, 17.557], [0.026, 6.274, 12.352], [2.193, 0.167, 21.52], [1.117, 9.122, 16.212], [5.345, 6.109, 14.242], [1.661, 5.46, 15.613], [0.841, 9.332, 21.109], [2.653, 10.389, 12.195], [3.159, 0.397, 17.819], [3.388, 7.955, 15.03], [4.84, 1.967, 17.267], [4.389, 8.93, 17.126], [1.434, 3.712, 15.154], [1.321, 1.845, 19.286], [4.707, 6.084, 16.956]]}, "structure_after_r2SCAN": {"cell_angstrom": [10.5, 10.5, 31.0], "elements": "Si Si O O O Si O Si Si O O Si O O Si O O O O O O Si O O Si Si Si Si O O O Si O O O O Si O Si O O O O O Si O O O Si O O Si O Si O O Si O O O Si O Si O O O O O Si O Si O Hf O Hf O O O O O O O O O Hf Hf Hf Hf O O O O O O O Hf Hf Hf O O O O O Hf Hf O O O O Hf O Hf O O O Hf O Hf Hf O Hf O O Hf O O O O Hf Hf Hf O Hf O O O O O Hf O Hf O O O O O O O O W O W W O Y O W Y O O O O O O W O O O O O W O O", "tags": "11010011101110000100101101000010011000100000001101111100010111110011101111111111112121212122211211222122222122221212212212121221212111212111122211111111111111111111111111111", "positions_angstrom": [[6.933, 5.216, 13.764], [5.698, 7.508, 9.799], [6.332, 1.3, 5.498], [2.434, 6.911, 12.944], [5.314, 8.679, 8.706], [4.929, 1.329, 6.352], [4.688, 1.897, 12.11], [8.482, 3.199, 10.696], [1.341, 9.73, 11.626], [9.841, 3.925, 7.226], [6.203, 4.025, 12.939], [9.429, 9.309, 13.445], [9.7, 2.154, 11.066], [1.359, 10.039, 5.745], [8.41, 9.022, 7.693], [3.289, 8.158, 5.925], [5.456, 6.79, 6.722], [8.877, 4.437, 11.626], [3.045, 9.826, 7.938], [9.927, 9.384, 7.264], [4.503, 6.565, 10.316], [8.284, 3.799, 7.687], [2.275, 2.12, 10.958], [0.464, 9.679, 13.018], [10.483, 0.13, 6.39], [9.06, 6.0, 11.867], [7.74, 1.018, 6.273], [6.879, 6.454, 7.416], [4.402, 2.863, 6.432], [0.426, 1.409, 7.26], [0.701, 0.22, 10.492], [3.821, 6.833, 6.704], [3.861, 0.31, 5.662], [6.898, 1.599, 13.556], [8.252, 1.928, 15.907], [8.003, 7.577, 7.088], [0.567, 2.962, 7.652], [3.082, 6.84, 8.183], [0.711, 1.865, 10.472], [7.867, 2.301, 7.259], [8.279, 9.181, 9.285], [9.19, 0.723, 5.519], [6.716, 6.516, 9.036], [3.444, 5.372, 6.078], [4.472, 10.071, 8.711], [1.948, 3.514, 7.077], [6.322, 0.224, 15.655], [4.189, 0.23, 10.152], [2.856, 9.693, 6.308], [7.833, 6.28, 12.914], [7.109, 2.436, 11.102], [3.379, 5.815, 9.4], [6.5, 8.233, 10.991], [7.543, 0.943, 14.86], [8.104, 3.951, 9.279], [0.556, 2.949, 9.27], [3.469, 4.04, 7.028], [1.389, 8.249, 10.973], [7.447, 10.14, 7.055], [8.686, 10.359, 14.447], [6.174, 2.485, 12.42], [10.588, 3.277, 15.257], [1.58, 6.737, 11.629], [10.561, 6.743, 16.719], [3.98, 4.497, 8.533], [5.157, 0.792, 7.886], [2.105, 5.732, 10.416], [8.627, 9.242, 12.039], [3.497, 1.083, 11.354], [7.414, 4.981, 6.991], [8.095, 8.456, 10.729], [8.846, 7.025, 10.638], [4.796, 3.982, 21.083], [2.848, 2.56, 16.119], [8.162, 1.655, 21.342], [1.757, 9.116, 19.373], [10.764, 0.217, 21.144], [7.336, 9.58, 17.804], [7.178, 4.042, 17.474], [8.67, 2.425, 19.622], [2.325, 4.34, 18.007], [9.977, 2.675, 21.809], [3.072, 9.625, 25.475], [10.762, 8.095, 21.657], [3.07, 2.94, 23.95], [3.386, 2.491, 18.182], [6.57, 8.189, 23.955], [1.322, 5.963, 21.421], [4.82, 6.786, 23.469], [6.595, 7.971, 21.918], [10.072, 9.621, 25.48], [8.32, 9.308, 23.663], [3.07, 1.564, 25.422], [6.754, 8.181, 15.358], [4.818, 9.148, 20.573], [4.822, 0.275, 25.047], [8.865, 3.714, 16.313], [9.717, 4.08, 19.883], [3.071, 6.815, 25.425], [1.32, 9.308, 23.66], [1.323, 6.787, 23.468], [2.31, 3.498, 13.482], [1.32, 4.058, 23.657], [6.57, 2.941, 23.95], [8.322, 0.274, 25.048], [3.068, 4.373, 25.476], [8.319, 6.788, 23.469], [5.126, 4.518, 19.156], [4.819, 1.537, 23.466], [8.321, 5.524, 25.048], [1.323, 1.536, 23.464], [10.071, 2.94, 23.949], [5.954, 7.074, 19.531], [6.572, 4.369, 25.479], [7.034, 10.526, 21.273], [4.82, 5.524, 25.051], [8.322, 1.536, 23.465], [2.723, 9.108, 17.507], [1.321, 5.524, 25.048], [10.071, 6.811, 25.423], [1.47, 2.079, 21.174], [4.821, 4.059, 23.662], [8.483, 7.962, 20.126], [10.071, 8.19, 23.954], [5.849, 0.328, 19.199], [4.824, 9.311, 23.658], [10.071, 1.56, 25.418], [3.408, 5.574, 21.194], [3.072, 8.191, 23.953], [4.91, 0.588, 21.141], [1.322, 0.275, 25.046], [2.625, 7.062, 17.656], [7.959, 6.477, 21.315], [3.147, 2.954, 21.936], [6.57, 9.618, 25.484], [6.487, 2.7, 21.767], [10.071, 4.371, 25.477], [4.432, 2.176, 19.991], [6.843, 8.993, 19.774], [1.162, 4.085, 20.628], [4.778, 7.166, 21.288], [6.572, 1.559, 25.417], [8.321, 4.059, 23.66], [6.568, 6.81, 25.425], [2.83, 8.023, 21.81], [7.915, 5.153, 19.716], [6.09, 5.472, 21.593], [10.115, 4.381, 17.91], [9.635, 8.04, 14.425], [5.252, 7.298, 15.668], [0.876, 6.355, 19.451], [1.306, 5.84, 17.766], [6.567, 5.475, 18.339], [7.943, 4.699, 14.916], [8.696, 8.255, 16.481], [9.78, 5.531, 21.488], [5.592, 0.216, 17.387], [1.396, 7.514, 14.724], [7.684, 6.642, 17.49], [0.12, 6.227, 12.256], [2.826, 0.216, 21.484], [1.41, 9.205, 16.183], [5.64, 6.007, 14.394], [1.938, 5.412, 15.61], [1.471, 9.376, 21.107], [2.739, 10.384, 12.169], [3.6, 0.434, 17.709], [3.7, 7.902, 15.089], [5.345, 1.995, 17.317], [4.805, 8.911, 17.127], [1.846, 3.658, 15.112], [1.837, 1.869, 19.262], [5.177, 6.116, 17.051]]}, "run_times": ["melt and quench of 2 cells with the learned potential PET-MAD, 64 runs (173 atoms): 2,105 to 6,368 s each on 4 vCPUs (AMD EPYC, Intel Xeon).", "r²SCAN relaxation, 128 runs (173 atoms): 142 to 796 s each on 16 vCPUs (AMD EPYC, Intel Xeon).", "HSE06 single point, 4 runs (173 atoms): 520 to 941 s each on 16 vCPUs (AMD EPYC, Intel Xeon)."]}